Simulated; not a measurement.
{"formula": "Sc6AsSe5", "space_group": "C2/m", "property": "electric field gradients and quadrupole couplings", "method": {"name": "r²SCAN", "program": "dft", "known_error": "In our tests on 74 crystals, 83 quadrupole couplings of various elements lay typically 10% from the measured ones, and within 25% four times in five, though small ones can be far off."}, "notes": ["The gradients are for atoms at rest. Vzz is the tensor's principal value of largest size. A coupling is the size of eQVzz/h, for the isotope's tabulated quadrupole moment Q (Stone, IAEA, INDC(NDS)-0833, 2021). A site's number counts its element's sites in the structure's order."], "caution": "Some of these results are doubtful; see the notes after them.", "structure": {"cell": {"a": 6.689, "b": 11.612, "c": 6.71, "beta": 109.45}, "sites": [["Sc", "4i", 0.24, 0, 0.7603], ["Sc", "8j", 0.2401, 0.1601, 0.2406], ["As", "2a", 0, 0, 0], ["Se", "2d", 0, 0.5, 0.5], ["Se", "4g", 0, 0.3335, 0], ["Se", "4h", 0, 0.1696, 0.5]], "relaxed_in": "r²SCAN", "starting_structure": "a calculated one from the Alexandria database"}, "values": {"sites": {"Sc1": {"Vzz_1e21_V_per_m2": -1.61, "asymmetry": 0.04, "isotope": "45Sc", "quadrupole_coupling_size_MHz": 8.56, "highest_NQR_line_MHz": 1.83}, "Sc2": {"Vzz_1e21_V_per_m2": -1.55, "asymmetry": 0.13, "isotope": "45Sc", "quadrupole_coupling_size_MHz": 8.23, "highest_NQR_line_MHz": 1.76}, "As": {"Vzz_1e21_V_per_m2": -0.25, "asymmetry": 0.55, "Vzz_axis": "at 13° to its shortest bond (to Sc)", "isotope": "75As", "quadrupole_coupling_size_MHz": 1.87, "highest_NQR_line_MHz": 0.982}, "Se1": {"Vzz_1e21_V_per_m2": 2.47, "asymmetry": 0.19}, "Se2": {"Vzz_1e21_V_per_m2": 0.16, "asymmetry": 0.92}, "Se3": {"Vzz_1e21_V_per_m2": -1.53, "asymmetry": 0.17}}}, "ground_state": {"method": "r²SCAN", "program": "dft", "energy_above_hull_meV_per_atom": 13, "magnetic_order": "none"}, "notes_on_the_results": {"notes": ["At As, a coarser mesh of k-points changes the gradient by 6%.", "By Löwdin's projections, As's p orbital along the axis of Vzz holds 1.38 electrons, and the two across it 1.38 each on average. These counts move charge from anions to cations, so they compare only between sites with like neighbours, and to about 0.03 electron. In our tests an imbalance of under 0.2 electron followed the gradient poorly.", "At Sc1, Sc2, Se1, Se2 and Se3, a coarser mesh of k-points may change the gradient by up to a quarter, or by 0.04 × 10²¹ V/m² where it is small.", "Where the asymmetry is near 1, Vzz's sign and axis say little."]}, "run_times": {"this_property": ["r²SCAN single point with electric field gradients, 2 runs (12 atoms): 14 s (420 k-points) and 24 s (900 k-points) on 16 vCPUs (AMD EPYC).", "r²SCAN single point (12 atoms, 420 k-points): 23 s on 16 vCPUs (AMD EPYC).", "Together these used 16 vCPU-minutes."]}}